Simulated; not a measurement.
{"formula": "Sr2TiO4", "space_group": "P2_1/c", "property": "large polarons", "method": {"name": "r²SCAN, by Fröhlich's model and Feynman's solution of it, from the band masses, the Born charges and the vibrations at Γ", "program": "dft", "known_error": "In our tests on six simple semiconductors and halides, the electrons' coupling lay within 20% of the value that follows from measurements in five (listed by Devreese, arXiv:cond-mat/0004497) and was half of it in CuCl (whose measured phonon we took from memory), and holes, edges of d or f bands and compounds of Pb, Bi or Po weren't tested."}, "notes": ["Masses are in electron masses, at the polar phonons' energy from each band edge, and α is the Fröhlich coupling. The model leaves out short-range forces, which can trap a carrier whatever its α.", "Here k is in the reciprocal vectors of the cell that is given.", "The remaining notes are on the crystal's structure and ground state.", "In a wide-gap oxide of Ti, V, Nb, Ta, Mo or W, the gap in r²SCAN is typically 0 to 15% below the measured edge of absorption, by our tests."], "structure": {"cell": {"a": 5.956, "b": 7.296, "c": 11.12, "beta": 116.27}, "sites": [["Sr", "4e", 0.0107, 0.0014, 0.2974], ["Sr", "4e", 0.2877, 0.6541, 0.5668], ["Ti", "4e", 0.3548, 0.2176, 0.5832], ["O", "4e", 0.1425, 0.1651, 0.1366], ["O", "4e", 0.2648, 0.5175, 0.0547], ["O", "4e", 0.2839, 0.1667, 0.9249], ["O", "4e", 0.3147, 0.7443, 0.7991]], "relaxed_in": "r²SCAN", "starting_structure": "a guess, made by putting other elements into another crystal's structure, and relaxing or resizing it with learned potentials"}, "values": {"electron_frohlich_coupling": 3.61, "electron_polaron_binding_meV": 195, "electron_polaron_mass_m_e": 3.3, "hole_frohlich_coupling": 7.28, "hole_polaron_binding_meV": null, "hole_polaron_mass_m_e": null, "mean_longitudinal_polar_phonon_meV": 51}, "ground_state": {"method": "r²SCAN", "program": "dft", "energy_above_hull_meV_per_atom": 34, "magnetic_order": "none"}, "notes_on_the_results": {"notes": ["ε∞ is 3.46 and ε₀ is 12.0, and 1/ε∞ − 1/ε₀, as a mean over directions, is 0.206. The longitudinal polar modes that screen most lie between 32 and 104 meV. One mean stands for them only roughly.", "Electrons, at Γ: the conductivity mass is 1.4, and α uses ⟨√m⟩² = 1.1. Summed over the polar modes, α is 3.61, and with a mean phonon of 51 meV the length √(ħ/2mω) is 8.3 Å. The polaron is bound by 195 meV, and its mass is 3.3.", "Holes, at the zone-boundary point k = (0.5, 0, 0): the conductivity mass is 4.1, and α uses ⟨√m⟩² = 4.3. Summed over the polar modes, α is 7.28, and with a mean phonon of 51 meV the length √(ħ/2mω) is 4.2 Å. The polaron is bound by 437 meV, and its mass is 140. With the band's anisotropy, the coupling adds to the polaron's mass, to first order, as α = 9.40 would in a round band. By direction and band, the masses run from about 2.0 to 22 or more, so one mass stands for them only roughly. The polaron's binding and mass count as no value, since so strongly coupled a carrier may well trap itself and hop, which a large polaron's model doesn't describe. Many carriers would lie further from the edge than the band was followed, so the conductivity mass and the polaron's mass are rough. At Γ the valence bands are within 0.05 eV of this edge, which a parabola with that conductivity mass wouldn't be, so the holes' values are rough.", "Each band within 0.12 eV of an edge is calculated out to 0.4 Å⁻¹ from it, and interpolated smoothly between the calculated directions. The conductivity mass is from the carriers' mean squared speed in those bands, by Boltzmann's weights. Their kT is set to two fifths of the phonons' energy, so that a parabolic band's current would be carried at that energy.", "For the coupling and the range of masses, a band is taken as a parabola in each direction, which understates α and the polaron's mass where it flattens further out. Where it doesn't reach the phonons' energy, the parabola is fitted where it comes nearest to that, and is rough. In the coupling, a split-off band counts by its Boltzmann factor at 300 K, or is left out if it's over 0.04 eV away and flat in some direction. A polaron's mass is the conductivity mass times the factor that Feynman's whole solution gives for the ellipsoid that best fits its band.", "The remaining notes are on the crystal's structure and ground state.", "The crystal lies 34 meV per atom above another structure of this formula, a measured one (COD 1517788) in space group I4/mmm."]}, "run_times": {"this_property": ["r²SCAN DFPT Γ-point phonons, permittivity and Born charges with their ground state (28 atoms, 24 k-points, further k-points of its own for the field's response): 80 s on 16 vCPUs (AMD EPYC).", "r²SCAN single point with band energies, 4 runs (28 atoms, 24 k-points): from 9 s (bands at 10 k-points) to 27 s (bands at 105 k-points) on 16 vCPUs (AMD EPYC), summing to 67 s.", "r²SCAN single point with band energies, 5 runs (28 atoms, 24 k-points): from 14 s (bands at 1 k-point) to 54 s (bands at 10 k-points) on 4 vCPUs, summing to 2.5 min.", "Together these used 49 vCPU-minutes."]}}